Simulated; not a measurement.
{"formula": "Y2S3", "space_group": "P2_1/m", "property": "an insulator's quasiparticle gap, with spin–orbit coupling", "method": {"name": "G₀W₀ with spin–orbit coupling, starting from the crystal as relaxed in r²SCAN", "program": "dft", "run_in": "G₀W₀ with spin–orbit coupling", "as_run": ["G₀W₀ from r²SCAN, by the DFT code, on the structure that r²SCAN relaxed in the DFT code, with the screening's full dependence on frequency and without phonons. Each band edge is then moved as spin–orbit coupling moves it in r²SCAN."], "by_quantity": ["band gap, least direct gap: G₀W₀ from r²SCAN, plus r²SCAN's shift by spin–orbit coupling"], "in_general": "One step of many-body perturbation theory corrects the band edges, usually r²SCAN's. With elements beyond Ni, each then moves as spin–orbit coupling moves it in r²SCAN. Excitons and phonons are left out. On 23 heavy-atom crystals it missed measured gaps by 0.2 eV on average and 0.9 at worst, mostly too wide. Beyond those, CsF's was 0.8 too narrow. Copper's filled d levels make gaps about 1 eV too narrow, probably partly because our basis is incomplete. The DFT code calculates the quasiparticle levels, and r²SCAN's with and without the coupling. Our own scripts extrapolate the first in plane waves and k-points, interpolate them onto the crystal's denser bands, and add the coupling's effect.", "caveats": ["No parameter was fitted to measurement, but r²SCAN is G₀W₀'s usual start here because it came nearest to measured gaps in tests, which may have included this crystal."]}, "notes": ["G₀W₀ from r²SCAN, by the DFT code, on the structure that r²SCAN relaxed in the DFT code, with the screening's full dependence on frequency and without phonons. Each band edge is then moved as spin–orbit coupling moves it in r²SCAN."], "structure": {"cell": {"a": 10.201, "b": 4.033, "c": 17.646, "beta": 98.63}, "sites": [["Y", "2e", 0.013, 0.25, 0.101], ["Y", "2e", 0.3112, 0.25, 0.4798], ["Y", "2e", 0.3126, 0.25, 0.7796], ["Y", "2e", 0.3757, 0.25, 0.0699], ["Y", "2e", 0.6702, 0.25, 0.7185], ["Y", "2e", 0.9513, 0.25, 0.3852], ["S", "2e", 0.1323, 0.25, 0.9687], ["S", "2e", 0.1816, 0.25, 0.3184], ["S", "2e", 0.2306, 0.25, 0.6273], ["S", "2e", 0.4484, 0.25, 0.9248], ["S", "2e", 0.4928, 0.25, 0.2319], ["S", "2e", 0.5491, 0.25, 0.5757], ["S", "2e", 0.7897, 0.25, 0.8687], ["S", "2e", 0.8619, 0.25, 0.2177], ["S", "2e", 0.8844, 0.25, 0.5327]], "relaxed_in": "r²SCAN", "starting_structure": "a measured one from the Crystallography Open Database"}, "values": {"band_gap_by_G₀W₀_plus_r²SCAN's_shift_by_spin–orbit_coupling_in_eV": 2.9, "least_direct_gap_by_G₀W₀_plus_r²SCAN's_shift_by_spin–orbit_coupling_in_eV": 2.9, "excess_of_the_least_direct_gap_over_the_band_gap_by_G₀W₀_plus_r²SCAN's_shift_by_spin–orbit_coupling_in_eV": 0}, "notes_on_the_results": {"notes": ["Band gap in G₀W₀, with spin–orbit coupling: 2.90 eV, direct, at Γ. Without the coupling the band gap is 2.91 eV. The steps and the error that follow are of that gap.", "In r²SCAN, G₀W₀'s two edge states lie 1.87 eV apart. With bare exact exchange in place of r²SCAN's exchange and correlation they would lie 8.7 eV apart, so screening takes back 5.8 eV. The quasiparticles' weights Z are 0.77 at the top and 0.80 at the bottom.", "Convergence: 10 k-points, with the screening and the empty bands cut off at 100 eV, give an unconverged 2.75 eV. Extrapolating the mesh, from 4 and 10 points, changes that by 0.00 eV. Extrapolating the basis, by runs with harder PAW files and cutoffs of up to 260 eV on a coarser mesh, and by a remainder that is fitted to higher cutoffs in small cells, changes it by +0.16 eV. The numerical error is about ±0.06 eV, mostly from the basis."], "on_the_method": {"caveats": ["The numerical error is about ±0.06 eV, mostly from the basis."], "uncertainty_of_the_calculation": {"band gap": "0.06 eV"}}}, "run_times": {"this_calculation": ["G₀W₀@r²SCAN quasiparticle energies with their ground state, 2 runs (30 atoms): 37 s (4 k-points, 1,750 bands, 100 eV screening cutoff) and 90 s (2 k-points, 3,574 bands, 165 eV screening cutoff) on 16 vCPUs (AMD EPYC).", "G₀W₀@r²SCAN quasiparticle energies with their ground state, 2 runs (30 atoms): 61 s (10 k-points, 1,750 bands, 100 eV screening cutoff) and 4.5 min (2 k-points, 6,953 bands, 260 eV screening cutoff) on 60 vCPUs (AMD EPYC).", "G₀W₀@r²SCAN quasiparticle energies with their ground state, 2 runs (30 atoms, 2 k-points): 3.9 min (1,750 bands, 100 eV screening cutoff) and 5.5 min (1,873 bands, 105 eV screening cutoff) on 4 vCPUs (Intel Xeon).", "r²SCAN single point with band energies (30 atoms, 16 k-points, bands at 5 k-points): 18 s on 16 vCPUs (Intel Xeon).", "r²SCAN+SOC single point with band energies (30 atoms, 16 k-points, with a search for the band edges over many further k-points): 34 s on 16 vCPUs (AMD EPYC).", "Together these used 7.0 vCPU-hours."]}}